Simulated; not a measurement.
{"material": "amorphous Al₂O₃", "defect": "Ga in place of Al", "method": "These results are calculated by density functional theory, in the hybrid HSE06 unless a key names another functional. The film is modelled by 6 periodic cells, with no surface, which were chosen from 8 for a low energy and a wide gap. First the learned potential PET-MAD-S 1.6 quenched them from the melt at about 60 K/ps, with springs to keep hot anions from pairing. r²SCAN then aged each by keeping whichever of over 100 local disturbances lowered it, and r²SCAN+rVV10 relaxed it to zero stress. Plain r²SCAN then relaxed its atoms once more. Each site is a random Al atom of a cell. The film only relaxes about the defect, and isn't melted or annealed with it, so an impurity that was there during growth may be bonded otherwise. Our plane-wave PAW DFT code relaxed each charge at fixed volume and spin, first in r²SCAN (500 eV) from distorted starts and from the neighbouring charges' structures, and then in HSE06 (450 eV) from the best of those, at the k-point (¼, ¼, ¼), with Γ too for the band edges. Spin–orbit coupling and zero-point motion are left out. Charged cells have Kumagai and Oba's correction, and vertical levels that of Gake et al., both in our own code, with the film's dielectric constants from perturbation theory in r²SCAN, at Γ in one to three of its cells.", "known_error": "In our tests, mostly on vacancies, H and main-group guests in oxides and nitrides, a site's thermodynamic level in HSE06 moved by 0.05 eV in VASP at the same structures (root mean square), by 0.2 in a cell four times as large, and by 0.2 with 60% more starts, which moved a mean of six sites by 0.1. Most hardly moved, and a few by 1 eV or more. Those starts moved HSE06's vertical levels by 0.4 eV, and formation energies in both HSE06 and r²SCAN by 0.2, apart from two sites in Si₃N₄. Where we compared them, HSE06's gaps of such cells lay from about 1.5 eV under measured ones (SiO₂ and AlN) to about 1 over (Nb₂O₅), so whether a level near an edge is in a real film's gap isn't settled.", "check_against_measurements": "In HSE06, eleven vertical levels in amorphous oxides were 0.9 eV from measured absorption, photoemission and detrapping energies (root mean square), which misses our bar of 0.6, though an absorption also has the attraction that these leave out. The error in a change was 1.2 eV, against 2.1 for predicting none. HSE06's thermodynamic levels in two silicate glasses failed against redox potentials in melts: under 80% of pairs were in order, and changes were worse than predicting none. A melt compensates each charge and these cells don't, and the errors follow the defect's charge, by about 1 eV for each unit.", "definitions": "A level is the Fermi level at which two relaxed charges are equal in energy, whatever barrier lies between them. A vertical level keeps the atoms of its first charge, and has no attraction between electron and hole. Each method's edges are its own highest filled and lowest empty levels of the same cell with nothing added. They can be tail states, and they and the film's own traps can lie on the miscoordinated atoms that a fast quench leaves. U is the level at which a charge gains an electron less that at which it loses one. It is given only at sites where every carrier is on or beside the defect, and the spin on the Ga changes in both steps with no bond between anions made or broken, so its mean needn't be the difference of the mean levels. A carrier counts as spread if under about half of it lies in a sphere of 15 atoms' volume. So small a cell can't hold a shallow, hydrogen-like state. A state with no unpaired electron is spin-restricted. Each method has its own state of each charge, which is the lowest that it found, except that one with a spread carrier has to be 0.7 eV lower to count, and one with a carrier trapped elsewhere 0.5 eV. Charges that weren't tried can be lower, as the film itself can trap further carriers. A bond is any contact within 0.45 Å of the covalent radii's sum that no third atom bridges at over 80°. Formation energies have the Fermi level at the method's own valence edge, and exchange atoms with α-Ga and fcc Al. They leave out what the glass itself gained, where undoing the defect shows a gain. If the Ga held all the change, its formal valence would be the charge plus 3.", "charges_tried": ["+1", "0", "−1", "−2"], "sites": 6, "levels": [{"charges": "+1/0", "above_valence_edge_in_hse06_ev": {"mean": 0.48, "standard_deviation": 0.17, "sites": 6}, "below_conduction_edge_in_hse06_ev": {"mean": 4.99, "standard_deviation": 0.23, "sites": 6}, "above_valence_edge_by_site_in_hse06_ev": [0.33, 0.63, 0.65, 0.22, 0.53, 0.48], "above_valence_edge_where_all_carriers_are_on_or_beside_the_defect_in_hse06_ev": {"mean": 0.46, "standard_deviation": 0.22, "sites": 4}, "above_valence_edge_in_r2scan_ev": {"mean": -0.17, "standard_deviation": 0.09, "sites": 6}, "notes_on_hse06": ["At 4 of the 6 sites the spin changes on the atoms beside the Ga, and hardly on the Ga itself.", "At 2 of the 6 sites a carrier lies mainly on the film's atoms beyond the defect's first neighbours at charge +1, in a trap that the film has anyway or that the defect made."]}, {"charges": "0/−1", "above_valence_edge_in_hse06_ev": {"mean": 5.59, "standard_deviation": 0.36, "sites": 6}, "below_conduction_edge_in_hse06_ev": {"mean": -0.13, "standard_deviation": 0.31, "sites": 6}, "above_valence_edge_by_site_in_hse06_ev": [5.93, 5.69, 5.3, 6.03, 5.1, 5.49], "above_valence_edge_in_r2scan_ev": {"mean": 4.66, "standard_deviation": 0.37, "sites": 6}, "notes_on_hse06": ["At 4 of the 6 sites it lies above the conduction edge, so charge −1 is at best metastable."]}, {"charges": "−1/−2", "above_valence_edge_in_hse06_ev": {"mean": 4.19, "standard_deviation": 0.46, "sites": 6}, "below_conduction_edge_in_hse06_ev": {"mean": 1.27, "standard_deviation": 0.35, "sites": 6}, "above_valence_edge_by_site_in_hse06_ev": [4.93, 4.34, 3.88, 4.39, 3.69, 3.9], "above_valence_edge_in_r2scan_ev": {"mean": 3.35, "standard_deviation": 0.49, "sites": 6}}, {"charges": "0/−2", "above_valence_edge_in_hse06_ev": {"mean": 4.89, "standard_deviation": 0.4, "sites": 6}, "below_conduction_edge_in_hse06_ev": {"mean": 0.57, "standard_deviation": 0.31, "sites": 6}, "above_valence_edge_by_site_in_hse06_ev": [5.43, 5.02, 4.59, 5.21, 4.4, 4.69], "above_valence_edge_in_r2scan_ev": {"mean": 4.01, "standard_deviation": 0.42, "sites": 6}}], "vertical_levels": [{"from_charge": "+1", "to_charge": "0", "above_valence_edge_in_hse06_ev": {"mean": 2.39, "standard_deviation": 0.21, "sites": 4}, "below_conduction_edge_in_hse06_ev": {"mean": 3.16, "standard_deviation": 0.23, "sites": 4}, "above_valence_edge_by_site_in_hse06_ev": [2.27, 2.45, 2.66, 2.19, null, null], "notes_on_hse06": ["At 2 of the 6 sites there is no value, as a carrier lay away from the defect, the orbital nearest the gap wasn't the defect's, the changed state wasn't found on it, or a calculation failed. The mean leaves such sites out."]}, {"from_charge": "−1", "to_charge": "0", "above_valence_edge_in_hse06_ev": {"mean": 3.17, "standard_deviation": 0.44, "sites": 6}, "below_conduction_edge_in_hse06_ev": {"mean": 2.29, "standard_deviation": 0.32, "sites": 6}, "above_valence_edge_by_site_in_hse06_ev": [3.61, 3.4, 3.28, 3.33, 3.05, 2.34]}, {"from_charge": "−1", "to_charge": "−2", "above_valence_edge_in_hse06_ev": {"mean": 6.15, "standard_deviation": 0.28, "sites": 4}, "below_conduction_edge_in_hse06_ev": {"mean": -0.76, "standard_deviation": 0.22, "sites": 4}, "above_valence_edge_by_site_in_hse06_ev": [null, null, 6.32, 6.31, 6.25, 5.73], "notes_on_hse06": ["At 2 of the 6 sites there is no value, as a carrier lay away from the defect, the orbital nearest the gap wasn't the defect's, the changed state wasn't found on it, or a calculation failed. The mean leaves such sites out.", "At 4 of the 6 sites it lies within the conduction band."]}, {"from_charge": "−2", "to_charge": "−1", "above_valence_edge_in_hse06_ev": {"mean": 2.29, "standard_deviation": 0.39, "sites": 6}, "below_conduction_edge_in_hse06_ev": {"mean": 3.17, "standard_deviation": 0.27, "sites": 6}, "above_valence_edge_by_site_in_hse06_ev": [2.97, 2.43, 2.2, 2.28, 1.81, 2.08]}], "u_by_charge_in_hse06_ev": {"−1": {"mean": -1.4, "standard_deviation": 0.23, "sites": 6}}, "states_in_hse06": [{"charge": "+1", "sites_by_where_its_carriers_lie": {"on or beside the defect": 4, "some trapped elsewhere in the film": 2}, "sites_where_it_is_the_lowest_of_the_charges_tried_somewhere_in_the_gap": 6, "sites_by_unpaired_electrons": {"1": 6}, "sites_by_element_with_most_spin": {"O": 6}, "the_guests_spin_and_bonds_are_of": "the 4 of these sites with no carrier elsewhere", "spin_on_the_added_Ga_where_the_state_has_unpaired_electrons": {"mean": -0.01, "standard_deviation": 0.0, "sites": 4}, "bonds_of_the_added_Ga": {"O": {"mean_number": 4.8, "mean_length_angstrom": 1.89}}, "formation_energy_in_r2scan_ev": {"mean": 3.27, "standard_deviation": 0.23, "sites": 6}}, {"charge": "0", "sites_where_it_is_the_lowest_of_the_charges_tried_somewhere_in_the_gap": 6, "sites_by_unpaired_electrons": {"0": 6}, "bonds_of_the_added_Ga": {"O": {"mean_number": 4.8, "mean_length_angstrom": 1.91}}, "formation_energy_in_r2scan_ev": {"mean": 3.1, "standard_deviation": 0.18, "sites": 6}}, {"charge": "−1", "sites_by_where_its_carriers_lie": {"on or beside the defect": 6}, "sites_where_it_is_the_lowest_of_the_charges_tried_somewhere_in_the_gap": 0, "sites_by_unpaired_electrons": {"1": 6}, "sites_by_element_with_most_spin": {"Ga": 6}, "spin_on_the_added_Ga_where_the_state_has_unpaired_electrons": {"mean": 0.38, "standard_deviation": 0.1, "sites": 6}, "bonds_of_the_added_Ga": {"O": {"mean_number": 4.3, "mean_length_angstrom": 2.0}}, "formation_energy_in_r2scan_ev": {"mean": 7.76, "standard_deviation": 0.46, "sites": 6}}, {"charge": "−2", "sites_by_where_its_carriers_lie": {"on or beside the defect": 6}, "sites_where_it_is_the_lowest_of_the_charges_tried_somewhere_in_the_gap": 6, "sites_by_unpaired_electrons": {"0": 6}, "bonds_of_the_added_Ga": {"O": {"mean_number": 3.0, "mean_length_angstrom": 1.95}, "Al": {"mean_number": 1.3, "mean_length_angstrom": 2.56}}, "formation_energy_in_r2scan_ev": {"mean": 11.11, "standard_deviation": 0.91, "sites": 6}}], "film": {"cells": 6, "atoms_in_a_cell": {"Al": 44, "O": 66}, "atoms_of_all_its_cells_by_number_of_bonds_in_r2scan": {"Al": {"4": 123, "5": 122, "6": 19}, "O": {"2": 13, "3": 342, "4": 41}}, "density_in_r2scan_rvv10_g_per_cm3": 3.18, "static_dielectric_constant_in_r2scan": 7.95, "electronic_dielectric_constant_in_r2scan": 2.79, "gap_in_hse06_ev": 5.46, "gap_in_r2scan_ev": 4.36, "cells_found_to_trap_one_hole_stably_with_nothing_added_in_hse06": "6 of 6", "level_of_that_hole_above_valence_edge_in_hse06_ev": {"mean": 0.62, "standard_deviation": 0.25, "sites": 6}, "cells_found_to_trap_one_electron_stably_with_nothing_added_in_hse06": "0 of 6"}, "run_times": ["a batch of r²SCAN relaxations in our DFT code, 101 runs (110 atoms): 11 to 627 s each on 16 vCPUs (AMD EPYC, Intel Xeon).", "a batch of r²SCAN single points in our DFT code, 6 runs (110 atoms): 9 to 12 s each on 16 vCPUs (AMD EPYC).", "a batch of HSE06 relaxations in our DFT code, 37 runs (110 atoms): 35 to 1,675 s each on 16 vCPUs (AMD EPYC, Intel Xeon).", "a batch of HSE06 single points in our DFT code, 12 runs (110 atoms): 19 to 373 s each on 16 vCPUs (AMD EPYC)."]}